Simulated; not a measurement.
{"material": "amorphous Ge₃₃Sb₂₁Se₂₃Te₂₃", "family": "infrared chalcogenide glasses", "design": {"base": "Ge", "second": "Te", "second_percent": 23, "third": "Se", "third_percent": 23, "fourth": "Sb", "fourth_percent": 21}, "nominal_atomic_percent": {"Ge": 33.0, "Sb": 21.0, "Se": 23.0, "Te": 23.0}, "method": "One cell of this glass, which learned potentials quenched from the melt and DFT then relaxed. One cell's values scatter about the glass's. The melts were cooled under a load, which was chosen to bring six trial glasses near their measured densities. So fast a quench leaves more disorder than a real glass has, and the composition may really crystallise or unmix. VASP then calculated the cells in r²SCAN+rVV10 at one k-point, without spin. A cell counts as relaxed if no force is over 0.15 eV/Å. A learned potential proposes how the ions follow a strain or a field, and directions in which it slides are pinned. That can leave one cell's modulus a fifth too high. The moduli are Voigt's averages, an upper bound. Neighbours are counted within 0.4 Å of the sum of their covalent radii but not across four-membered rings, and their means are over the atoms. The mean bond length averages each kind of bond's median. The formation energy is from the elements' crystals and molecules, whose runs had their own cutoff and k-meshes, with no correction. The electrons' responses are plain r²SCAN's. The spectrum is of independent electrons on a finer mesh, with the empty bands raised by HSE06's shift. Tauc's line is fitted where α is 100,000 to 400,000 per cm. The index is at 1550 nm, from that spectrum alone. The index leaves out the defects' absorption, below the Tauc gap or under 0.25 eV in r²SCAN. A nearly gapless cell's index can be a fifth from the others'.", "check_against_measurements": {"summary": "Against measurements on chalcogenide films and glasses, this method's mean error, and its root-mean-square error in a change, were: density 3% low and 4% (32 cases, and 1 with no value); Young's modulus 14% low and 20% (32 cases); index 7% high and 11% (18 cases); dielectric constant κ 4% high and 24% (8 cases, and 2 with no value); Tauc gap 22% low and 29% (27 cases). Over amorphous materials of all sorts, they were 1% high and 2% for 50 bond lengths, and 1% high and 13% for 53 coordination numbers. Between like materials the Tauc gap did no better than predicting no change. There were too few cases to judge dielectric constant κ. No formation energy or thermal conductivity was compared.", "properties": {"density": {"bar": "met", "least_change_taken_as_resolved": "10%"}, "Young's modulus": {"bar": "missed, with an error in a change of 20%, against a bar of 13% and 44% for predicting no change", "least_change_taken_as_resolved": "22%"}, "refractive index": {"bar": "missed, with an error in a change of 11%, against a bar of 3.5% and 22% for predicting no change", "least_change_taken_as_resolved": "13%"}, "mean bond length": {"bar": "missed, with an error in a change of 2.7% among films, against a bar of 2% and 22% for predicting no change", "least_change_taken_as_resolved": "4%"}, "mean coordination number": {"bar": "missed, with an error in a change of 13% (15% among films), against a bar of 10% and 69% for predicting no change", "least_change_taken_as_resolved": "17%"}}, "failed": {"Tauc gap, between like materials": "an error in a change of 29%, against a bar of 9% and 24% for predicting no change"}}, "atoms_in_the_cell": {"Ge": 34, "Sb": 22, "Se": 24, "Te": 24}, "density_g_per_cm3": 5.325, "youngs_modulus_gpa": 27.24, "mean_coordination": 2.904, "mean_bond_length_angstrom": 2.655, "formation_energy_ev_per_atom": -0.003, "refractive_index": 4.381, "tauc_gap_ev": 0.615, "bulk_modulus_gpa": 21.464, "shear_modulus_gpa": 10.571, "hse06_gap_between_levels_at_gamma_ev": 0.528, "failures": ["It gave no response to a field. Its gap in r²SCAN is under 0.25 eV, which is too narrow for a finite field."], "structure_from_the_learned_potential": {"cubic_cell_side_angstrom": 14.625, "positions_angstrom": {"Ge": [[1.147, 2.498, 3.48], [12.696, 9.324, 4.209], [14.449, 2.898, 6.674], [10.529, 11.779, 3.207], [13.355, 6.579, 10.452], [7.956, 3.582, 3.478], [5.64, 2.723, 8.634], [12.328, 0.041, 10.867], [8.311, 13.944, 4.776], [12.065, 11.23, 1.356], [11.36, 3.086, 14.593], [2.57, 13.086, 3.532], [9.564, 10.309, 11.59], [14.022, 8.207, 5.926], [11.392, 8.917, 8.598], [8.853, 13.509, 13.873], [8.166, 6.565, 13.475], [3.177, 2.924, 8.243], [8.025, 10.629, 6.494], [0.221, 9.813, 7.652], [13.541, 14.257, 2.546], [6.04, 1.122, 12.496], [13.519, 10.569, 10.883], [6.883, 4.513, 7.417], [5.703, 11.892, 1.532], [14.612, 3.676, 13.275], [0.254, 0.275, 10.945], [4.178, 10.393, 5.75], [10.049, 2.457, 6.329], [1.994, 11.917, 12.606], [1.555, 2.393, 10.104], [3.51, 4.818, 1.44], [7.317, 4.568, 0.081], [9.508, 2.178, 10.474]], "Sb": [[7.202, 0.495, 8.143], [3.107, 11.4, 1.533], [1.019, 6.392, 4.761], [1.95, 8.523, 12.642], [1.695, 12.049, 6.971], [6.371, 12.185, 4.133], [6.343, 9.802, 14.595], [9.877, 6.513, 5.61], [4.667, 13.716, 7.646], [4.804, 5.962, 10.349], [4.946, 3.263, 14.419], [12.31, 6.727, 7.291], [4.079, 6.496, 6.21], [8.685, 8.372, 0.958], [2.84, 14.238, 13.722], [6.294, 14.082, 0.1], [2.052, 1.502, 6.297], [0.197, 14.404, 7.786], [3.222, 8.811, 2.978], [4.566, 14.393, 4.812], [0.988, 4.051, 1.184], [11.367, 5.782, 14.406]], "Se": [[0.364, 10.353, 13.554], [0.734, 11.991, 4.603], [7.344, 5.631, 2.204], [2.476, 5.203, 7.91], [7.548, 1.508, 5.632], [5.483, 8.778, 4.278], [1.021, 12.617, 10.482], [13.89, 9.952, 2.239], [12.748, 10.955, 8.362], [2.986, 8.663, 7.103], [13.779, 4.573, 5.108], [8.617, 10.482, 3.203], [9.999, 5.643, 12.217], [13.032, 13.122, 0.356], [6.121, 3.715, 10.78], [6.104, 6.721, 8.127], [0.448, 0.605, 13.352], [11.045, 0.818, 9.016], [10.333, 4.18, 4.446], [11.731, 11.261, 5.198], [6.726, 5.067, 5.15], [11.799, 8.515, 10.946], [3.696, 10.347, 12.008], [1.486, 0.251, 2.185]], "Te": [[11.115, 7.52, 3.266], [7.283, 11.59, 12.595], [0.888, 8.202, 9.863], [13.075, 0.81, 5.805], [9.31, 12.948, 6.968], [11.492, 12.314, 11.898], [6.483, 7.693, 11.821], [13.984, 3.559, 9.143], [5.541, 1.484, 1.927], [0.091, 6.552, 2.044], [8.214, 14.524, 11.398], [9.369, 4.396, 8.18], [5.693, 11.096, 7.931], [4.129, 7.326, 0.747], [10.132, 14.351, 2.974], [11.753, 2.352, 12.085], [13.896, 6.41, 13.215], [8.876, 9.468, 8.893], [3.603, 3.749, 3.865], [4.059, 14.607, 11.161], [12.763, 2.246, 1.978], [8.868, 2.437, 0.423], [2.314, 3.994, 12.038], [10.847, 9.664, 14.209]]}}, "structure_relaxed_by_dft": {"cubic_cell_side_angstrom": 14.661, "positions_angstrom": {"Ge": [[0.913, 2.568, 3.366], [12.713, 9.302, 4.273], [14.357, 2.778, 6.562], [10.624, 11.911, 3.234], [13.437, 6.522, 10.618], [8.212, 3.357, 3.464], [5.533, 2.66, 8.644], [12.195, 0.321, 11.462], [8.295, 13.932, 4.901], [12.111, 11.297, 1.351], [11.336, 3.295, 14.488], [2.502, 13.058, 3.637], [9.142, 9.806, 11.417], [14.131, 8.183, 5.972], [11.472, 8.804, 8.634], [9.74, 12.587, 13.524], [7.941, 6.745, 13.526], [3.087, 2.813, 8.239], [8.006, 10.658, 6.466], [0.288, 9.754, 7.779], [13.505, 14.224, 2.276], [6.222, 1.047, 12.756], [13.19, 10.708, 11.013], [6.802, 4.33, 7.244], [5.773, 12.119, 1.539], [14.649, 3.992, 13.407], [0.09, 0.579, 11.17], [4.189, 10.392, 5.924], [9.986, 2.198, 6.472], [1.937, 12.111, 12.585], [1.449, 2.531, 10.139], [3.713, 4.827, 1.738], [7.342, 4.556, 14.615], [9.708, 2.23, 10.616]], "Sb": [[7.245, 0.455, 8.28], [3.193, 11.433, 1.627], [1.092, 6.318, 4.822], [2.283, 8.736, 12.504], [1.676, 12.073, 7.16], [6.361, 12.193, 4.186], [6.199, 10.002, 14.593], [9.992, 6.366, 5.774], [4.695, 13.724, 7.775], [4.615, 6.125, 10.031], [4.966, 3.272, 14.593], [12.474, 6.647, 7.378], [4.203, 6.58, 6.055], [8.484, 8.619, 1.025], [2.894, 14.305, 13.862], [6.891, 14.276, 0.373], [1.914, 1.356, 6.331], [0.026, 14.393, 7.897], [3.35, 8.88, 3.098], [4.54, 14.365, 4.895], [1.198, 4.281, 1.199], [11.253, 6.027, 14.586]], "Se": [[0.587, 10.332, 13.592], [0.718, 11.909, 4.776], [8.181, 5.401, 2.007], [2.634, 5.151, 7.872], [7.5, 1.458, 5.609], [5.596, 8.749, 4.51], [0.757, 12.914, 10.639], [13.857, 9.959, 2.25], [12.807, 10.87, 8.423], [3.122, 8.588, 7.292], [13.888, 4.477, 4.91], [8.716, 10.593, 3.226], [9.919, 5.938, 12.381], [13.074, 13.033, 0.065], [5.875, 3.926, 10.664], [6.21, 6.638, 7.9], [0.612, 0.854, 13.534], [11.24, 0.855, 9.25], [10.495, 3.995, 4.71], [11.768, 11.268, 5.239], [6.873, 4.936, 4.942], [11.838, 8.455, 11.001], [3.686, 10.74, 11.659], [1.417, 0.105, 2.215]], "Te": [[11.092, 7.449, 3.404], [7.318, 11.666, 12.508], [0.929, 8.106, 9.927], [13.019, 0.613, 5.774], [9.324, 12.953, 7.127], [10.711, 12.049, 11.008], [6.315, 7.783, 11.739], [13.987, 3.719, 8.953], [5.619, 1.527, 2.06], [0.188, 6.684, 2.115], [8.085, 14.592, 11.151], [9.211, 4.101, 8.305], [5.766, 11.112, 8.063], [4.412, 7.308, 1.026], [10.14, 14.479, 3.163], [12.14, 3.008, 11.996], [13.84, 6.657, 13.396], [8.88, 9.07, 8.696], [3.446, 3.608, 4.073], [4.101, 0.125, 11.379], [12.659, 2.198, 1.831], [8.853, 2.471, 14.082], [2.162, 4.38, 11.887], [10.634, 9.929, 14.252]]}}, "run_times": ["melt and quench on a learned NEP in LAMMPS, and an anneal on PET-MAD-S 1.6, 6 runs (96 to 104 atoms): 1,029 to 1,738 s each on 4 vCPUs (AMD EPYC).", "r²SCAN+rVV10 relaxation in VASP, 6 runs (96 to 104 atoms): 452 to 1,302 s each on 16 vCPUs (AMD EPYC, Intel Xeon).", "r²SCAN response to a field in VASP, 2 runs (96 to 104 atoms): 2,724 to 3,872 s each on 16 vCPUs (AMD EPYC).", "r²SCAN+rVV10 force constants in VASP, 2 runs (96 to 104 atoms): 487 to 878 s each on 16 vCPUs (AMD EPYC, Intel Xeon).", "r²SCAN+rVV10 elastic constants in VASP, 6 runs (96 to 104 atoms): 708 to 1,430 s each on 16 vCPUs (AMD EPYC, Intel Xeon).", "HSE06 levels in VASP, 4 runs (96 to 104 atoms): 181 to 212 s each on 16 vCPUs (AMD EPYC, Intel Xeon).", "r²SCAN optical spectrum in VASP, 4 runs (96 to 104 atoms): 452 to 613 s each on 16 vCPUs (AMD EPYC, Intel Xeon).", "r²SCAN response to a field in VASP, with no result, 2 runs: 70 to 5,731 s each on 16 vCPUs (AMD EPYC, Intel Xeon)."]}